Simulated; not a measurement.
{"material": "amorphous Si₆₂Zr₂₃B₁₅ oxide", "nominal_atomic_percent": {"B": 5.13, "O": 65.81, "Si": 21.2, "Zr": 7.86}, "how_its_cells_were_made": "The learned potential PET-MAD-S 1.6 cooled 6 melts of about 100 atoms (starting temperature 4200 to 4500 K) at 110 to 120 K/ps, with its pressure corrected to DFT's, to 45% of their starting temperature, and then to 300 K in a few ps. VASP, in r²SCAN+rVV10 without spin, then relaxed each glass's atoms and volume at 0 K. Springs kept the hot anions from pairing. So fast a quench leaves more disorder than a real glass has, and the composition may really crystallise or unmix.", "cell": "Number 5 of 6. One cell's values scatter about the glass's.", "atoms_in_the_cell": {"B": 6, "O": 65, "Si": 21, "Zr": 7}, "structure": {"method": "A learned potential's quench, last relaxed in r²SCAN+rVV10 by our DFT code.", "cubic_cell_side_angstrom": 11.275, "positions_angstrom": {"B": [[2.56, 3.59, 3.67], [1.22, 9.99, 5.08], [1.66, 7.98, 0.52], [3.53, 4.55, 9.6], [2.11, 1.14, 10.96], [8.88, 8.49, 9.13]], "O": [[6.05, 9.74, 7.12], [2.79, 5.7, 9.81], [9.78, 0.69, 5.42], [7.13, 9.07, 0.27], [1.59, 8.72, 1.66], [5.37, 1.21, 8.32], [10.47, 6.0, 7.0], [2.94, 3.45, 9.1], [9.92, 8.23, 8.31], [1.1, 1.51, 10.08], [0.66, 3.82, 7.19], [0.7, 4.33, 10.63], [7.89, 8.45, 3.0], [2.31, 9.64, 5.86], [8.15, 6.73, 1.29], [5.61, 8.67, 9.43], [4.37, 8.55, 2.3], [0.24, 6.53, 9.41], [3.59, 8.83, 7.89], [1.48, 10.1, 3.75], [9.4, 3.58, 6.48], [8.68, 9.8, 9.52], [6.29, 2.47, 10.41], [0.03, 9.98, 5.7], [0.28, 3.34, 1.72], [5.72, 5.92, 2.76], [8.83, 9.32, 5.43], [9.93, 8.75, 1.17], [10.03, 10.29, 3.37], [9.85, 4.94, 0.73], [3.28, 3.72, 4.82], [4.79, 0.37, 5.85], [2.9, 1.47, 7.21], [6.52, 11.18, 10.27], [7.36, 4.76, 10.95], [2.44, 1.97, 0.72], [1.35, 6.63, 0.55], [7.99, 7.52, 9.58], [2.25, 4.66, 2.9], [0.47, 0.76, 1.81], [6.91, 7.44, 5.1], [7.33, 0.68, 6.34], [11.2, 4.73, 4.82], [1.97, 8.56, 10.58], [5.37, 3.85, 1.17], [4.3, 7.77, 5.0], [10.01, 2.56, 10.91], [7.71, 4.3, 2.24], [1.11, 7.82, 7.34], [0.13, 10.44, 10.81], [1.5, 10.15, 8.52], [10.17, 6.86, 3.02], [8.89, 0.06, 0.23], [5.69, 3.45, 3.81], [5.8, 6.95, 0.08], [5.32, 5.34, 5.54], [6.5, 10.05, 4.58], [5.51, 7.18, 7.29], [10.69, 1.35, 8.14], [2.1, 2.32, 3.34], [8.14, 1.38, 8.87], [1.66, 7.15, 3.99], [2.64, 11.16, 10.79], [4.86, 4.61, 9.93], [5.11, 2.92, 6.42]], "Si": [[7.56, 8.82, 4.59], [4.85, 3.86, 5.15], [11.06, 7.13, 7.99], [1.58, 10.08, 10.14], [2.1, 9.1, 7.42], [7.81, 10.39, 10.82], [10.73, 4.52, 6.36], [8.27, 5.12, 0.95], [4.5, 1.52, 6.98], [6.1, 4.35, 2.53], [6.63, 7.93, 10.4], [6.21, 10.89, 5.97], [9.93, 10.45, 4.96], [5.18, 8.64, 7.9], [10.83, 3.73, 0.32], [9.18, 7.73, 2.13], [5.47, 6.91, 5.69], [1.34, 2.09, 1.93], [6.58, 1.27, 9.4], [5.93, 3.93, 10.91], [1.29, 5.81, 10.37]], "Zr": [[9.01, 1.69, 6.94], [2.97, 8.54, 3.71], [6.02, 7.65, 1.92], [10.21, 0.81, 10.07], [0.58, 5.71, 3.28], [1.49, 2.39, 8.22], [0.03, 10.11, 1.9]]}}, "density": {"method": "The volume that VASP's r²SCAN+rVV10 gave after the learned potential's quench.", "known_error": "It was 4% from the measured density (root mean square) in 45 oxide glasses and dense films.", "g_per_cm3": 2.7}, "thermal_conductivity": {"method": "Calculated by the harmonic theory of Allen and Feldman, in r²SCAN+rVV10 without spin, by our plane-wave PAW DFT code. That relaxed the cell's atoms again at its volume, to 0.003 eV/Å, and found its force constants by perturbation theory, at 500 eV and Γ. They were interpolated to 4×4×4 wavevectors, with the long-ranged forces of the Born charges. A mode's diffusivity sums its couplings to the others by the heat flux, and we gave that sum's delta function a Gaussian's standard deviation of 1.5 meV, which is four spacings of the lower half of the modes. The modes have Bose–Einstein statistics, and the structure is frozen at every temperature. Anharmonicity, the long free paths of sound waves, any electrons' heat and a film's interfaces are left out.", "known_error": "It usually reads low, and it failed its check on films. For about 55 bulk oxide glasses at room temperature, it gave a median 0.8 of the measured value, and 0.65 to 1.1 for eight in ten. About a quarter of those were measured as diffusivities, which we multiplied by our own heat capacities. For 19 oxide and nitride films the median was 0.8 too, but that range was 0.5 to 1.6, and it predicted the changes between one laboratory's films no better than assuming none. In–Zn and In–Ga–Zn oxides read 0.45 to 0.75, and no oxide of Hf or Zr could be checked. Other temperatures are nearly unchecked, and the cold values can be much lower still, as Si₃N₄'s was at 100 K.", "at_300_k_w_per_m_k": 0.715, "along_x_y_and_z_at_300_k_w_per_m_k": [0.719, 0.811, 0.616], "by_temperature_w_per_m_k": {"100 K": 0.381, "150 K": 0.51, "200 K": 0.6, "250 K": 0.665, "300 K": 0.715, "400 K": 0.785, "500 K": 0.83, "600 K": 0.86}}, "dielectric_response": {"method": "Perturbation theory in r²SCAN+rVV10 by our DFT code, on a shifted 2×2×2 mesh, with the ions' part from the harmonic modes at Γ. One soft mode can dominate that part in a cell.", "known_error": "These weren't themselves checked against measurements. In 356 oxide cells both constants were a median 2% above those of a method in VASP, whose static constant erred by about 25% against measured oxides. That one was 1.6 to 1.8 times too high for five of nine films with much La or Zr, and only 0.4 to 0.6 of the four highest measured constants, those of Nb₂O₅, SrTa₂O₆, LaLuO₃ and a bismuth borate.", "electronic_dielectric_constant": 2.51, "static_dielectric_constant": 5.79, "mean_born_charges_e": {"B": 2.2, "O": -1.76, "Si": 3.35, "Zr": 4.43}}, "run_times": ["r²SCAN+rVV10 relaxation, perturbation theory with a field and Allen–Feldman sums in our DFT code (99 atoms): 507 s on 16 vCPUs (AMD EPYC)."]}